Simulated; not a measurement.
{"formula": "CaSb2O6", "space_group": "P-31m", "property": "point defect", "of": {"defect": "interstitial H"}, "method": {"name": "HSE06 supercell at one k-point, with the atoms held where r²SCAN left them after a search in PBEsol, and corrected for its size", "program": "VASP 6.6.1, with our DFT code for the band gap and the permittivities, and pydefect 0.10.1 for the correction"}, "notes": ["Charges from +1 to −1 were calculated, in a supercell of 72 atoms whose images lie 10.1 Å apart. There, at one mean-value k-point, away from Γ, VASP relaxed ten defect structures with PBEsol, and then, with r²SCAN, the best at each charge that the defect held. A relaxation stops, often at its first step in the second functional, once it is predicted to gain under 4 meV more in the first or 8 meV in the second, and that gain is counted. One that runs out of steps may have up to 50 meV left. The size correction (after Kumagai and Oba) uses a static permittivity of 7.1 to 9.8 by axis.", "Only its likeliest places were calculated, so a lower one may have been missed. Only the nearest neighbours are listed, so longer bonds may be left out.", "The remaining notes are on the crystal's structure and ground state.", "The gap in r²SCAN is typically 20 to 30% too narrow, by our tests."], "caution": "Some of these results are doubtful; see the notes after them.", "structure": {"cell": {"a": 5.257, "c": 5.032}, "sites": [["Ca", "1a", 0, 0, 0], ["Sb", "2d", "1/3", "2/3", 0.5], ["O", "6k", 0.3682, 0, 0.2832]], "relaxed_in": "r²SCAN", "starting_structure": "a measured one from the Crystallography Open Database"}, "values": {"host_band_gap_eV": 4.78, "stable_charges": [1, 0], "further_charges_may_be_stable": true, "transition_levels": [{"charges": "+1/0", "above_valence_band_eV": null, "below_conduction_band_eV": null}]}, "ground_state": {"method": "r²SCAN", "program": "our DFT code", "energy_above_hull_meV_per_atom": 0, "magnetic_order": "none"}, "notes_on_the_results": {"notes": ["VASP then ran HSE06 on two of the defect's structures and on the perfect cell, with the atoms held. Those are the states that were stable in r²SCAN or might become so, and the hybrid hasn't tested any other charge. The valence-band top is the perfect cell's highest level, moved by r²SCAN's step from its k-point to the true top, and the gap of 4.8 eV is HSE06's by our DFT code. These values leave out spin–orbit coupling, which hardly changes the ground state's gap.", "As the Fermi level rises through the gap, the defect's charge goes from +1 to 0. (+1/0) isn't settled: at a charge of 0, the study in r²SCAN, with self-interaction taken out, traps its electron, and the hybrid binds it less than that study does, and by under 0.6 eV if at all, on a structure from that study. It isn't known whether the defect can turn negative.", "Counting from the valence-band top, the study from r²SCAN's energies, in the same gap, has (+1/0) at 4.05 eV. That study's energy at a charge of 0 isn't plain r²SCAN's, whose self-interaction tends to spread a carrier. The trapped electron's energy is taken from its orbital, as calculated in the same structure without that carrier. Not all of that study's levels are settled.", "At a charge of +1, it has 1 O at 1.03 Å.", "With self-interaction taken out, the study in r²SCAN traps an electron 0.74 eV from the conduction-band bottom, at a charge of 0. Methods can differ by half an eV or more on such a carrier, even on one structure.", "These further numbers aren't settled. A state at a charge of 0 isn't counted, since a carrier is bound less than in r²SCAN with its self-interaction taken out. If it is counted, then by HSE06's own states, at +1 and 0, (+1/0) lies 0.04 eV below the conduction-band bottom.", "No starting structure put a second electron into the first one's distortion, so a state with two may lie lower than any here, which would deepen its level or add one.", "HSE06 often makes so wide a gap too narrow, by a few tenths of an eV or, in the widest, by over 2 eV, so levels may lie further from one edge or both than is given, and one just inside the true gap may be missed."], "on_the_method": {"known_error": "This sort of defect wasn't checked systematically, but donors' levels deeper than 0.1 eV were 0.3 eV from measured ones on average, and anion vacancies' 0.5 eV."}}, "run_times": {"this_property": ["Our DFT code, r²SCAN single point (9 atoms, 96 k-points): 4 s on 4 vCPUs (AMD EPYC).", "Our DFT code, HSE06 single point with band energies (9 atoms, 4×4×4 k-mesh, bands at 2 k-points): 21 s on 16 vCPUs (AMD EPYC).", "Our DFT code, r²SCAN single point with band energies (9 atoms, 150 k-points, bands at 4 k-points): 7 s on 4 vCPUs (AMD EPYC).", "Our DFT code, r²SCAN DFPT Γ-point phonons, permittivity and Born charges with their ground state (9 atoms, 96 k-points, further k-points of its own for the field's response): 13 s on 16 vCPUs (AMD EPYC).", "pydefect, finite-size charge corrections, 15 runs: 2 to 3 s each on 4 vCPUs (AMD EPYC), summing to 34 s.", "Its runs, timed or not, include those on the perfect crystal, and the semilocal search for the defect's structures."]}}